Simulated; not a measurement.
{"material": "amorphous SiO₂/largely crystalline HfO₂ with an oxide layer of 75% Sn and 25% Mo", "family": "dipole layers between amorphous silica and largely crystalline hafnia", "design": {"dopant": "Sn", "codopant": "Mo", "share": 25}, "added_cations_1e14_per_cm2": {"Mo": 1.81, "Sn": 5.44}, "method": "Learned potentials made this structure. NEP89 quenched the two films, and PET-MAD relaxed them, and then, with every mass set to 25 u, melted the middle of the stack at 5000 K, held it at 3200 K for 4.5 ps, cooled it to 1400 K in 9 ps and then to 100 K, and relaxed it. r²SCAN at 500 eV (PAW, Γ point, dipole correction) then relaxed it for up to 12 steps, towards 0.12 eV/Å. Atoms tagged 0 stayed where the potentials put them, and those tagged 2 moved as one body. The undoped stacks' and crystalline oxides' values were calculated beforehand in the DFT code, with the same PAW files. A threshold shift is the vacuum step of a blank, which is the same stack with a layer of HfO₂, less this stack's.", "check_against_measurements": "This method missed its check: for six elements, differences between mean shifts were 0.32 V off, where 0.25 was allowed and predicting no change gives 0.44. That supports a large change's direction, and not its size. The other quantities are unchecked. No measured shift was compared for Mo. No measured shift was compared for Sn.", "limits": "There is no silicon channel, gate metal or fixed charge, and the layer was put at the interface by hand. The potentials have no explicit long-range electrostatics. PET-MAD's energies favour large dipoles more than r²SCAN's do, so it probably exaggerates differences between layers. The slab's free faces can set its gap. The melt's height is fixed by an assumed volume for each oxide, which the added thickness mostly repeats.", "note": "This is one small glass. Its step scatters from glass to glass by 0.6 to 1.2 V, depending on the layer, so only the mean of many is a prediction. A state's shares are as the DFT code divides it among the atoms, and another division would give other shares.", "zero_of_the_shifts": "The blank only adds HfO₂ to HfO₂, which should shift nothing, yet its vacuum step lies 0.26 ± 0.05 V from that of the stack with no layer, for an unknown cause. So the zero of these shifts is unsure by about that much, and those from the blank were mostly more negative than the measured ones. This layer's mean shift is negative from the blank and positive from the stack with no layer, so the calculation doesn't show which way it moves a threshold.", "threshold_shift_of_all_cells_V": {"mean": -0.128, "standard_error": 0.074, "cells": 120, "mean_from_the_stack_with_no_layer": 0.146}, "r2SCAN": {"vacuum_step_hafnia_less_silica_eV": -2.428, "slab_gap_eV": 2.715, "highest_filled_state_shares": {"O": 0.97, "Si": 0.03, "Hf": 0.0, "Sn": 0.0, "Mo": 0.0}, "lowest_empty_state_shares": {"O": 0.37, "Si": 0.01, "Hf": 0.02, "Sn": 0.04, "Mo": 0.56}, "threshold_shift_V": 1.43, "largest_force_left_eV_per_angstrom": 0.102, "dopants": {"Mo": {"effective_coordination_number": 3.83, "oxygen_bond_angstrom": 1.816, "share_of_its_oxygens_on_Si": 0.0, "share_of_its_oxygens_on_Hf": 0.56}, "Sn": {"effective_coordination_number": 4.92, "oxygen_bond_angstrom": 2.027, "share_of_its_oxygens_on_Si": 0.41, "share_of_its_oxygens_on_Hf": 0.56}}, "Si_O_Si_bridges": 41, "oxygens_on_one_Si": 14, "O_O_bonds": 0}, "structure_from_the_learned_potentials": {"cell_angstrom": [10.5, 10.5, 30.0], "elements": "O O Si Si Si Si O Si O O O Si O O O O O O O O Si Si Si Si O O O O O O O Si O O O O O O Si O Si O O O Si Si Si Si O O Si Si Si O O O Si O O O O O O Si Si Si O O O O O O Hf O O O Hf O Hf O O Hf Hf O Hf O O O O Hf O Hf Hf O O O O O O O O O O O O O O O O Hf O O Hf Hf O Hf O O O O Hf Hf Hf O Hf Hf Hf Hf O O O O O O Hf O O O O Hf Hf O O Hf O O Sn O O O O Sn O Sn O O O O O Sn O O O O Mo O Mo O Sn Sn", "tags": "01000011111001110101001001000010001001101101101111101111101100010011000011211122222122212221112211222121211111121222211212121221121122211211212111111111111111111111111111", "positions_angstrom": [[1.488, 1.186, 7.193], [3.29, 1.516, 9.77], [5.208, 3.607, 6.537], [2.001, 6.512, 8.758], [0.108, 1.765, 7.887], [2.524, 10.424, 6.967], [8.607, 2.604, 11.407], [7.708, 9.183, 15.131], [5.684, 1.681, 13.283], [7.109, 7.706, 15.68], [3.816, 2.983, 14.871], [10.142, 4.735, 8.187], [2.964, 9.984, 8.486], [9.137, 7.37, 10.043], [4.774, 10.35, 10.938], [7.202, 9.316, 13.582], [0.076, 7.246, 5.393], [8.892, 7.578, 12.646], [6.92, 10.474, 6.405], [6.307, 6.853, 12.993], [5.449, 0.636, 6.739], [6.545, 5.991, 6.678], [3.666, 4.748, 11.524], [3.738, 6.014, 6.402], [5.057, 3.62, 8.153], [6.701, 3.866, 10.138], [7.717, 6.801, 5.922], [5.443, 2.107, 6.06], [2.614, 6.814, 5.569], [1.752, 9.341, 6.035], [2.206, 7.251, 10.156], [5.653, 4.68, 9.216], [9.348, 0.839, 7.378], [1.266, 7.563, 7.761], [7.062, 8.537, 11.021], [9.539, 5.99, 7.366], [3.376, 6.123, 7.987], [1.47, 8.342, 12.448], [8.224, 3.965, 10.642], [9.103, 8.836, 6.508], [4.654, 0.534, 12.535], [0.179, 1.736, 9.453], [10.342, 3.314, 7.407], [3.468, 1.604, 12.375], [5.089, 3.139, 13.827], [9.23, 7.217, 6.322], [3.224, 2.256, 16.194], [7.266, 8.065, 12.566], [4.534, 5.249, 10.241], [9.144, 4.355, 9.383], [2.575, 2.059, 11.111], [4.172, 0.146, 9.364], [1.752, 6.951, 11.683], [6.117, 4.201, 14.573], [8.39, 5.251, 11.626], [0.367, 6.104, 11.673], [9.341, 6.532, 11.442], [7.96, 9.428, 8.602], [2.546, 3.682, 11.034], [9.35, 9.848, 10.773], [6.523, 4.466, 6.111], [3.907, 4.44, 5.974], [3.986, 0.092, 6.219], [8.354, 8.827, 10.046], [1.427, 7.761, 6.145], [8.323, 10.082, 7.176], [2.564, 8.018, 20.178], [2.933, 6.009, 12.263], [5.176, 6.732, 6.211], [1.083, 5.178, 8.798], [6.45, 5.825, 8.329], [5.37, 0.556, 8.358], [7.622, 1.491, 20.343], [3.977, 0.79, 16.231], [7.612, 4.193, 22.785], [3.298, 3.217, 17.52], [9.035, 9.377, 19.075], [9.249, 5.508, 20.932], [7.612, 7.974, 24.163], [0.617, 6.727, 22.582], [4.112, 4.199, 22.794], [5.863, 5.31, 23.068], [4.11, 7.977, 24.169], [5.031, 9.182, 17.033], [5.862, 0.066, 23.076], [0.612, 4.198, 22.794], [9.362, 1.428, 24.556], [9.441, 2.804, 20.807], [2.361, 1.433, 24.564], [4.112, 2.729, 24.188], [5.862, 1.43, 24.554], [0.586, 6.968, 20.418], [7.591, 6.662, 20.378], [2.4, 0.331, 20.957], [2.362, 9.125, 24.6], [2.362, 3.878, 24.607], [7.532, 5.029, 19.0], [7.258, 0.094, 18.886], [9.358, 3.873, 24.605], [0.615, 9.452, 22.784], [4.104, 1.48, 22.601], [5.908, 5.672, 21.066], [2.361, 6.683, 24.547], [1.006, 3.082, 13.703], [7.611, 1.475, 22.599], [5.904, 0.504, 21.066], [1.644, 10.444, 14.519], [5.894, 2.769, 19.888], [2.243, 6.118, 17.438], [9.372, 4.128, 19.337], [9.293, 7.979, 20.642], [4.1, 6.728, 22.583], [6.11, 7.611, 17.529], [0.614, 7.975, 24.168], [5.864, 9.121, 24.596], [2.362, 0.071, 23.081], [7.612, 9.448, 22.777], [0.434, 8.208, 18.687], [1.586, 1.941, 16.117], [4.11, 9.452, 22.784], [10.242, 1.563, 17.385], [0.612, 2.728, 24.188], [4.29, 1.64, 20.521], [9.363, 6.678, 24.536], [0.806, 1.785, 20.502], [9.362, 5.309, 23.068], [2.362, 5.315, 23.072], [4.139, 6.575, 20.489], [6.02, 2.504, 17.121], [5.865, 3.875, 24.606], [5.506, 7.604, 19.475], [2.55, 2.88, 20.361], [5.86, 6.681, 24.534], [0.614, 1.48, 22.601], [7.612, 2.726, 24.184], [2.292, 5.566, 20.845], [9.726, 1.9, 15.429], [9.361, 9.118, 24.594], [9.326, 9.0, 15.117], [2.27, 4.376, 18.885], [9.364, 0.065, 23.077], [7.849, 7.797, 18.561], [7.61, 6.722, 22.58], [3.533, 9.248, 15.391], [9.281, 0.232, 20.706], [1.565, 7.98, 15.224], [5.791, 6.152, 14.778], [5.787, 5.704, 16.913], [4.326, 9.9, 13.645], [0.983, 0.593, 18.897], [4.139, 0.453, 18.929], [5.81, 4.093, 18.24], [8.655, 2.403, 18.404], [5.8, 0.545, 17.353], [9.977, 0.447, 13.192], [4.221, 5.034, 19.142], [0.603, 3.058, 18.697], [10.151, 6.684, 16.604], [0.435, 5.47, 19.085], [0.277, 9.03, 13.834], [4.34, 7.415, 15.254], [4.636, 4.075, 12.587], [9.615, 10.259, 17.439], [1.224, 1.409, 11.724], [0.589, 1.578, 14.305], [2.372, 9.07, 17.236], [1.13, 7.412, 16.967], [7.17, 10.403, 16.008], [2.488, 9.738, 19.106], [9.886, 1.159, 11.153]]}, "structure_after_r2SCAN": {"cell_angstrom": [10.5, 10.5, 30.0], "elements": "O O Si Si Si Si O Si O O O Si O O O O O O O O Si Si Si Si O O O O O O O Si O O O O O O Si O Si O O O Si Si Si Si O O Si Si Si O O O Si O O O O O O Si Si Si O O O O O O Hf O O O Hf O Hf O O Hf Hf O Hf O O O O Hf O Hf Hf O O O O O O O O O O O O O O O O Hf O O Hf Hf O Hf O O O O Hf Hf Hf O Hf Hf Hf Hf O O O O O O Hf O O O O Hf Hf O O Hf O O Sn O O O O Sn O Sn O O O O O Sn O O O O Mo O Mo O Sn Sn", "tags": "01000011111001110101001001000010001001101101101111101111101100010011000011211122222122212221112211222121211111121222211212121221121122211211212111111111111111111111111111", "positions_angstrom": [[1.488, 1.186, 7.193], [3.257, 1.494, 9.812], [5.208, 3.607, 6.537], [2.001, 6.512, 8.758], [0.108, 1.765, 7.887], [2.524, 10.424, 6.967], [8.586, 2.492, 11.319], [8.04, 9.081, 14.975], [5.838, 1.702, 13.011], [7.451, 7.584, 15.476], [4.216, 2.956, 14.811], [10.142, 4.735, 8.187], [2.964, 9.984, 8.486], [9.142, 7.281, 9.991], [4.829, 10.348, 10.877], [7.401, 9.307, 13.5], [0.076, 7.246, 5.393], [8.909, 7.492, 12.563], [6.92, 10.474, 6.405], [6.334, 6.883, 12.845], [5.449, 0.636, 6.739], [6.545, 5.991, 6.678], [3.765, 4.822, 11.535], [3.738, 6.014, 6.402], [5.057, 3.62, 8.153], [6.693, 3.854, 10.145], [7.717, 6.801, 5.922], [5.443, 2.107, 6.06], [2.614, 6.814, 5.569], [1.752, 9.341, 6.035], [2.271, 7.232, 10.142], [5.653, 4.68, 9.216], [9.348, 0.839, 7.378], [1.266, 7.563, 7.761], [7.139, 8.604, 10.959], [9.539, 5.99, 7.366], [3.376, 6.123, 7.987], [1.579, 8.385, 12.327], [8.231, 3.896, 10.615], [9.103, 8.836, 6.508], [4.769, 0.531, 12.428], [0.237, 1.685, 9.468], [10.342, 3.314, 7.407], [3.469, 1.509, 12.392], [5.378, 3.145, 13.68], [9.23, 7.217, 6.322], [3.634, 2.184, 16.097], [7.353, 8.064, 12.468], [4.589, 5.33, 10.242], [9.134, 4.321, 9.359], [2.633, 2.126, 11.144], [4.172, 0.146, 9.364], [1.811, 6.945, 11.658], [6.501, 4.151, 14.343], [8.483, 5.139, 11.632], [0.431, 6.098, 11.651], [9.383, 6.454, 11.398], [7.96, 9.428, 8.602], [2.682, 3.73, 11.036], [9.539, 9.752, 10.669], [6.523, 4.466, 6.111], [3.907, 4.44, 5.974], [3.986, 0.092, 6.219], [8.445, 8.786, 9.994], [1.427, 7.761, 6.145], [8.323, 10.082, 7.176], [3.004, 7.984, 19.988], [2.996, 6.041, 12.287], [5.176, 6.732, 6.211], [1.083, 5.178, 8.798], [6.45, 5.825, 8.329], [5.37, 0.556, 8.358], [8.101, 1.457, 20.136], [4.388, 0.726, 16.11], [8.089, 4.172, 22.58], [3.784, 3.124, 17.431], [9.49, 9.341, 18.842], [9.712, 5.492, 20.721], [8.09, 7.953, 23.959], [1.094, 6.707, 22.378], [4.59, 4.178, 22.59], [6.34, 5.289, 22.864], [4.588, 7.956, 23.965], [5.442, 9.106, 16.881], [6.34, 0.045, 22.872], [1.09, 4.177, 22.59], [9.839, 1.407, 24.352], [9.903, 2.8, 20.636], [2.838, 1.412, 24.359], [4.589, 2.708, 23.983], [6.34, 1.409, 24.35], [1.023, 6.932, 20.219], [8.044, 6.633, 20.158], [2.874, 0.296, 20.763], [2.84, 9.104, 24.396], [2.839, 3.857, 24.403], [7.976, 4.979, 18.796], [7.726, 0.04, 18.714], [9.836, 3.853, 24.401], [1.092, 9.431, 22.58], [4.582, 1.459, 22.396], [6.375, 5.646, 20.866], [2.838, 6.662, 24.343], [1.564, 3.29, 13.832], [8.088, 1.455, 22.394], [6.369, 0.487, 20.867], [1.979, 10.548, 14.344], [6.355, 2.743, 19.698], [2.694, 6.073, 17.241], [9.828, 4.088, 19.142], [9.734, 7.961, 20.438], [4.578, 6.707, 22.379], [6.528, 7.532, 17.34], [1.091, 7.954, 23.964], [6.342, 9.1, 24.391], [2.84, 0.05, 22.877], [8.09, 9.427, 22.573], [0.845, 8.125, 18.479], [2.008, 1.911, 15.998], [4.588, 9.432, 22.58], [10.696, 1.533, 17.14], [1.089, 2.708, 23.984], [4.753, 1.623, 20.333], [9.841, 6.657, 24.331], [1.236, 1.736, 20.292], [9.84, 5.288, 22.863], [2.839, 5.294, 22.868], [4.603, 6.539, 20.292], [6.485, 2.423, 16.944], [6.343, 3.854, 24.402], [5.971, 7.572, 19.296], [2.988, 2.838, 20.189], [6.338, 6.66, 24.33], [1.091, 1.459, 22.397], [8.089, 2.706, 23.98], [2.759, 5.534, 20.651], [10.17, 1.955, 15.194], [9.838, 9.098, 24.389], [9.635, 8.818, 14.977], [2.715, 4.33, 18.724], [9.841, 0.044, 22.873], [8.288, 7.764, 18.337], [8.088, 6.701, 22.376], [3.918, 9.174, 15.29], [9.781, 0.219, 20.489], [1.931, 8.033, 15.077], [6.087, 6.076, 14.622], [6.192, 5.614, 16.739], [4.595, 9.87, 13.532], [1.453, 0.547, 18.698], [4.626, 0.398, 18.767], [6.242, 4.022, 18.041], [9.116, 2.335, 18.254], [6.225, 0.475, 17.206], [10.172, 0.411, 13.11], [4.676, 4.995, 18.96], [1.051, 3.015, 18.496], [10.594, 6.553, 16.41], [0.895, 5.423, 18.906], [0.59, 9.166, 13.782], [4.66, 7.326, 15.175], [4.757, 4.138, 12.57], [10.108, 10.221, 17.207], [1.178, 1.763, 11.848], [1.034, 1.709, 14.044], [2.798, 9.01, 17.106], [1.539, 7.337, 16.787], [7.596, 10.281, 15.926], [2.96, 9.714, 18.935], [9.919, 1.085, 11.15]]}, "run_times": ["melt and quench of 2 cells with the learned potential PET-MAD, 64 runs (170 atoms): 3,435 to 5,877 s each on 4 vCPUs (AMD EPYC, Intel Xeon).", "r²SCAN relaxation, 128 runs (170 atoms): 149 to 1,060 s each on 16 vCPUs (AMD EPYC, Intel Xeon).", "HSE06 single point, 3 runs (170 atoms): 478 to 799 s each on 16 vCPUs (AMD EPYC, Intel Xeon)."]}